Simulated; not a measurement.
{"formula": "NaCd2F5", "space_group": "Cmcm", "property": "Bader charges", "method": {"name": "r²SCAN, with Bader's analysis of the density", "program": "our DFT code", "known_error": "In our tests on over 100 crystals, our DFT code's and VASP's mean charges of an element differed by 0.01 e in the median, and by about 0.3 e at most, in perchlorates, where our DFT code's match a calculation with all the electrons."}, "notes": ["A Bader charge is not an oxidation state: in a salt it's usually smaller, and in an alloy it also counts how the atoms share the space.", "Our own script averages the atoms' charges, and gives any maximum of the density on a bond between two like atoms of a non-metal or metalloid to those atoms.", "The remaining notes are on the crystal's structure and ground state.", "The gap of a halide in r²SCAN is typically 25 to 35% too narrow, by our tests."], "values": {"mean_charges_e": {"Na": 0.91, "Cd": 1.5, "F": -0.78}, "mean_basin_volumes_Å3": {"Na": 8.4, "Cd": 15.3, "F": 16.4}}, "structure": {"cell": {"a": 4.26, "b": 11.258, "c": 11.087}, "sites": [["Na", "4c", 0, 0.1906, 0.25], ["Cd", "8f", 0, 0.1376, 0.5664], ["F", "4c", 0, 0.7808, 0.25], ["F", "8f", 0, 0.05, 0.1124], ["F", "8f", 0, 0.3008, 0.0659]], "relaxed_in": "r²SCAN", "starting_structure": "a calculated one from the Alexandria database"}, "ground_state": {"method": "r²SCAN", "program": "our DFT code", "energy_above_hull_meV_per_atom": 56, "magnetic_order": "none"}, "notes_on_the_results": {"notes": ["The basins leave out 9% of the cell, where the density is under 0.001 electrons per bohr³."]}, "run_times": {"this_property": ["Our DFT code, r²SCAN single point with Bader charges (16 atoms, 180 k-points): 56 s on 4 vCPUs (Intel Xeon)."]}}